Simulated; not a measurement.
{"formula": "Eu2B5O9Br", "space_group": "Pnn2", "property": "Mössbauer parameters", "of": {"nucleus": "151Eu"}, "method": {"name": "r²SCAN", "program": "dft", "known_error": "In our tests its isomer shifts missed 26 measured ones by 1.3 mm/s on average, of a range of 14."}, "notes": ["The parameters are for atoms at rest. Velocities are for the γ ray of 21.54 keV. The coupling is eQVzz, for the ground level's tabulated quadrupole moment Q of +903 mb (Stone, IAEA, INDC(NDS)-0833, 2021). A site's number counts its element's sites in the structure's order.", "The isomer shift is against EuF₃, from the density at the nucleus by a straight line that is fitted to the measured shifts of 26 sites. It spreads the shifts of Eu(II) about half as widely again as they are measured. For Eu(III) it has held only in oxides and a fluoride. Beside Cl and Br, r²SCAN left that ion partly divalent, and its shift 4 mm/s too low. We haven't compared this nucleus's calculated couplings with measured ones.", "Spin–orbit coupling is left out, which can move the gradients at and beside Eu. In our tests it moved some heavy elements' by next to nothing, and Bi's in Bi₂Se₃ by over half.", "The gradients are those of the magnetic state, whose order, uneven filling of the orbitals or slight distortion can give a site a gradient or an asymmetry that the structure's symmetry forbids.", "The line was fitted to shifts from −13.6 to +0.8 mm/s, so one outside that range may be further off.", "The remaining notes are on the crystal's structure and ground state.", "r²SCAN can make the volume of a compound of divalent Eu 5% too small.", "r²SCAN puts europium's filled 4f states too high, so the real gap may be much wider than r²SCAN's.", "r²SCAN can choose the wrong magnetic order, or give one to a crystal that really has none."], "structure": {"cell": {"a": 11.377, "b": 11.508, "c": 6.48}, "sites": [["Eu", "4c", 0.0519, 0.2454, 0], ["Eu", "4c", 0.2376, 0.4665, 0.3444], ["B", "4c", 0.0015, 0.7502, 0.4687], ["B", "4c", 0.1734, 0.7248, 0.6963], ["B", "4c", 0.2006, 0.813, 0.3444], ["B", "4c", 0.2212, 0.2048, 0.5282], ["B", "4c", 0.2365, 0.0358, 0.3054], ["O", "4c", 0.0459, 0.715, 0.6533], ["O", "4c", 0.0725, 0.7924, 0.3158], ["O", "4c", 0.1158, 0.2622, 0.4249], ["O", "4c", 0.1799, 0.7535, 0.9143], ["O", "4c", 0.2125, 0.0763, 0.4977], ["O", "4c", 0.2282, 0.2214, 0.7479], ["O", "4c", 0.228, 0.8148, 0.5662], ["O", "4c", 0.2319, 0.9231, 0.244], ["O", "4c", 0.2318, 0.6122, 0.65], ["Br", "2a", 0, 0, 0.8669], ["Br", "2b", 0, 0.5, 0.1278]], "relaxed_in": "r²SCAN", "starting_structure": "a calculated one from the Materials Project"}, "values": {"sites": {"Eu1": {"isomer_shift_mm_per_s": -14.5, "quadrupole_coupling_mm_per_s": 22.25, "Vzz_1e21_V_per_m2": 17.7, "asymmetry": 0.56, "Vzz_axis": "at 81° to its shortest bond (to O)"}, "Eu2": {"isomer_shift_mm_per_s": -14.6, "quadrupole_coupling_mm_per_s": 18.1, "Vzz_1e21_V_per_m2": 14.4, "asymmetry": 0.65, "Vzz_axis": "at 84° to its shortest bond (to O)"}}, "mean_isomer_shift_mm_per_s": -14.6}, "ground_state": {"method": "r²SCAN", "program": "dft", "energy_above_hull_meV_per_atom": 0, "magnetic_order": "ferromagnetic"}, "notes_on_the_results": {"notes": ["No hyperfine field is given, since in our tests at Eu and Gd its contact part was 3 to 8 times the whole measured field."]}, "run_times": {"this_property": ["r²SCAN single point with electric field gradients (68 atoms, 54 k-points, spin-polarised): 4.3 min on 16 vCPUs (AMD EPYC)."]}}